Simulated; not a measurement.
{"formula": "K2BaFeO4", "space_group": "I-4", "property": "relaxed structure and formation energy", "method": {"name": "r²SCAN+U (U = 2.5 eV on Fe)", "program": "dft", "known_error": "On oxides and halides with a U in our tests, it missed measured formation enthalpies by 0.03 eV per atom and volumes by 1% on average. Its competing phases and elements may have used any of our builds. Put on one zero, their energies agreed within 0.13 meV per atom in nine of ten, but about one magnetic run in fifty ended in another state."}, "notes": ["A learned potential took the relaxation's first steps, and DFT finished it. No distortion of lower symmetry was looked for, except any that an order of spins or orbitals brings, so the crystal may be unstable against one.", "The hull is built from a list of measured and predicted phases of these elements, in the same method. Most of those were relaxed by a learned potential and then loosely by DFT, which in a few left the potential's cell as it was.", "The energies of the metals with a U, and of O₂, F₂ and Cl₂, each have a shift that is fitted to measured formation enthalpies.", "A label such as K1 counts that element's sites, in the structure's order.", "The formation energy is relative to bcc K, bcc Ba, Fe's fitted energy and O₂'s fitted energy.", "Our list of phases has no other structure of this formula, so none was compared.", "Its gap is called direct or indirect in the zone of the magnetic cell, which is twice as large as the crystal's primitive cell and folds its bands.", "In our tests on oxides, the gap in r²SCAN with a U missed measured ones by 0.5 eV on average, and was about as often too wide as too narrow.", "r²SCAN+U can choose the wrong magnetic order, or give one to a crystal that really has none."], "caution": "Some of these results are doubtful; see the notes after them.", "structure": {"cell": {"a": 6.196, "c": 7.561}, "sites": [["K", "2a", 0, 0, 0], ["K", "2c", 0, 0.5, 0.25], ["Ba", "2b", 0, 0, 0.5], ["Fe", "2d", 0, 0.5, 0.75], ["O", "8g", 0.1897, 0.3035, 0.6679]], "relaxed_in": "r²SCAN+U (U = 2.5 eV on Fe)", "before_relaxation": {"source": "a calculated one from the Alexandria database", "space_group": "I-4", "cell": {"a": 6.251, "c": 7.976}, "sites": [["K", "2a", 0, 0, 0], ["K", "2c", 0, 0.5, 0.25], ["Ba", "2b", 0, 0, 0.5], ["Fe", "2d", 0, 0.5, 0.75], ["O", "8g", 0.1872, 0.3034, 0.6625]]}}, "values": {"formation_energy_eV_per_atom": -1.899, "energy_above_hull_meV_per_atom": 63, "band_gap_eV": 1.86, "gap_is_direct": false, "least_direct_gap_eV": 1.9, "density_g_per_cm3": 3.84, "volume_Å3_per_atom": 18.14, "magnetic_order": "antiferromagnetic", "kind_of_order_is_decided_in_this_method": true, "net_moment_μB_per_formula_unit": 0.0, "dimensions_of_bonding": 3, "is_polar": false, "nearest_neighbours_Å": {"Fe–O": 1.8, "Ba–O": 2.56, "K–O": 2.61}, "neighbours": {"K1": "8 O (4 at 2.61 and 4 at 3.35 Å)", "K2": "8 O (4 at 2.76 and 4 at 3.58 Å)", "Ba": "4 O at 2.56 Å [BaO₄ tetrahedron, angles 104 to 120°; 4 more O at 3.39 Å]", "Fe": "4 O at 1.80 Å [FeO₄, with angles of 97 and 140°]", "O": "1 Fe at 1.80 Å, 1 Ba at 2.56 Å and 4 K (2 at 2.61 to 2.76 and 2 at 3.35 to 3.58 Å)"}, "shortest_distances_of_other_pairs_Å": {"K–K": 3.63, "K–Ba": 3.63, "K–Fe": 3.63, "Ba–Fe": 3.63}, "lowest_mixture_of_other_formulas": [{"formula": "KBaFeO3", "space_group": "Cmce", "share_of_atoms": 0.5, "formation_energy_eV_per_atom": -2.195, "structure_is_from": "the Materials Project"}, {"formula": "K4FeO4", "space_group": "P-1", "share_of_atoms": 0.375, "formation_energy_eV_per_atom": -1.575, "structure_is_by_analogy": true}, {"formula": "BaO2", "space_group": "I4/mmm", "share_of_atoms": 0.125, "formation_energy_eV_per_atom": -2.186, "structure_is_from": "the Materials Project"}], "energy_above_that_mixture_meV_per_atom": 63}, "notes_on_the_results": {"notes": ["Through its 4 O, Ba shares corners with 4 Fe. Through its 4 O, Fe shares corners with 4 Ba. That count leaves out K.", "Occupations of the d shells' natural orbitals, out of 1 for each spin, with U = 2.5 eV on Fe: Fe, majority 0.99 × 3, 0.98, 0.66 and minority 0.39, 0.27 × 2, 0.21, 0.18.", "The electrons with a U may settle in several states, and this is the lowest that a search found in this cell."]}, "run_times": {"relaxation_and_ground_state": ["The learned potential PET-OMat, first guess at the structure, which DFT may not use (8 atoms): 9 s on 4 vCPUs (AMD EPYC).", "r²SCAN+U single point, 11 runs: from 5 s (8 atoms, 4×4×4 k-mesh, light settings) to 40 s (8 atoms, 360 k-points, spin-polarised) on 4 vCPUs (Intel Xeon), summing to 3.9 min.", "r²SCAN+U single point, 2 runs (16 atoms, spin-polarised): 14 s (32 k-points, light settings) and 45 s (180 k-points) on 16 vCPUs (Intel Xeon).", "r²SCAN+U search for the lowest filling of the orbitals, 2 runs (spin-polarised, light settings): 12 s (8 atoms, 16 k-points) and 25 s (16 atoms, 12 k-points) on 4 vCPUs (Intel Xeon).", "r²SCAN+U relaxation (8 atoms, 4×4×4 k-mesh, spin-polarised, 6 steps): 20 s on 4 vCPUs (Intel Xeon).", "r²SCAN+U single point with band energies, 2 runs (16 atoms, 180 k-points, spin-polarised): 40 s (bands at 30 k-points) and 57 s (bands at 146 k-points) on 16 vCPUs (Intel Xeon).", "Together these used 61 vCPU-minutes."]}}